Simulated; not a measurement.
{"formula": "LiTl4F5", "space_group": "I4/m", "property": "orbital make-up of the electronic states", "method": {"name": "r²SCAN, with Löwdin's projections of the states", "program": "our DFT code", "known_error": "In our tests on 61 crystals, our DFT code and VASP agreed within 0.05 eV on a centre and 1 point on a share nine times in ten, but another choice of orbitals often changes a share by 10 to 60% of itself, and typically moves a centre by 0.1 eV, or by 0.3 for an early metal's d and 0.7 for a metal's p."}, "notes": ["Our DFT code projects the states on free atoms' orbitals, made orthogonal by Löwdin's method, and our own script averages over energy, so counts and shares are approximate.", "A shell's centre is the mean energy of the middle 80% of its filled states, over all its element's atoms, and its marks are the means around their 10% and 90% points. Its count includes its share of the bonds, so a formally empty shell has one too.", "What a shell has below the lowest energy that is counted, as in the 2s bands of N, O and F, is left out, so its count can be short.", "Energies are from the valence-band top, and states are counted down to −12 eV, or −17 for Tl 6s. A shell may have gaps between its marks, so its centre is a mean and needn't be a level. Weight in a distant band can pull a mark far out, and the centre too.", "The shares of the highest filled and the lowest empty state are means over any states that are degenerate with them. Those within 0.3 eV can differ, since a flatter band nearby can outweigh that state.", "The rest of the states lies in shells that aren't named, such as most elements' outer s, or in no orbital, as between the atoms. Most metals' empty p shells aren't projected on, so their neighbours' counts and shares take in part of that weight.", "These states are calculated without spin–orbit coupling, which would split Tl 6p.", "The remaining notes are on the crystal's structure and ground state.", "Without spin–orbit coupling, the gap in r²SCAN of a halide of Tl or Pb is typically about 10% too narrow.", "With spin–orbit coupling a gap in r²SCAN is usually too narrow, so it needn't be nearer the real one than the gap without."], "values": {"filled_shells": {"Tl 6s": {"electrons_per_atom": 1.7, "centre_eV": -2.85, "lower_mark_eV": -5.3, "upper_mark_eV": -0.5}, "Tl 6p": {"electrons_per_atom": 0.6, "centre_eV": -3.14, "lower_mark_eV": -5.2, "upper_mark_eV": -1.0}, "F 2p": {"electrons_per_atom": 5.6, "centre_eV": -2.93, "lower_mark_eV": -4.6, "upper_mark_eV": -1.6}}, "shares_within_0.3_eV_of_the_valence_band_top_percent": {"Tl 6s": 61, "F 2p": 36, "Tl 6p": 2, "the rest": 1}, "shares_within_0.3_eV_of_the_conduction_band_bottom_percent": {"Tl 6p": 79, "Tl 6s": 8, "F 2p": 5, "the rest": 8}, "shares_of_the_highest_filled_state_percent": {"Tl 6s": 59, "F 2p": 38, "Tl 6p": 2, "the rest": 1}, "shares_of_the_lowest_empty_state_percent": {"Tl 6p": 81, "Tl 6s": 6, "F 2p": 3, "the rest": 9}}, "structure": {"cell": {"a": 9.671, "c": 3.894}, "sites": [["Li", "2a", 0, 0, 0], ["Tl", "8h", 0.2304, 0.4394, 0], ["F", "2b", 0, 0, 0.5], ["F", "8h", 0.1381, 0.1668, 0]], "relaxed_in": "r²SCAN", "starting_structure": "a calculated one from the Alexandria database"}, "ground_state": {"method": "r²SCAN", "program": "our DFT code", "energy_above_hull_meV_per_atom": 11, "magnetic_order": "none"}, "run_times": {"this_property": ["Our DFT code, r²SCAN single point with density of states (10 atoms, 7×7×7 k-mesh, 15×15×15 k-mesh for the density of states): 46 s on 16 vCPUs (Intel Xeon)."]}}